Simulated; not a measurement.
{"formula": "ThSnI6", "space_group": "P-31c", "property": "band gap", "method": {"name": "HSE06, without phonons or spin–orbit coupling, but for the values that name the coupling", "program": "dft", "known_error": "In our tests on 31 oxides and halides of Zn, Cd, Ga, In, Ge, Sn or Sb, HSE06's gap was nearly always narrower than the measured one, by 0.55 eV on average."}, "notes": ["The change that spin–orbit coupling makes to the gap is from HSE06 made self-consistent with it."], "values": {"band_gap_eV": 2.34, "gap_type": "indirect", "valence_top_at": "Γ", "conduction_bottom_at": "M", "least_direct_gap_eV": 2.64, "least_direct_gap_at": "Γ", "band_gap_with_spin_orbit_eV": 2.22, "least_direct_gap_with_spin_orbit_eV": 2.46}, "structure": {"cell": {"a": 7.571, "c": 13.997}, "sites": [["Th", "2c", "1/3", "2/3", 0.25], ["Sn", "2b", 0, 0, 0], ["I", "12i", -0.0092, 0.3415, 0.1257]], "relaxed_in": "r²SCAN+rVV10", "starting_structure": "a calculated one from the Materials Project"}, "ground_state": {"method": "r²SCAN+rVV10", "program": "dft", "energy_above_hull_meV_per_atom": 39, "band_gap_eV": 2.04, "band_gap_with_spin_orbit_eV": 1.93, "magnetic_order": "none"}, "run_times": {"this_property": ["HSE06 single point with band energies (16 atoms, 18 k-points, bands at 4 k-points): 43 s on 32 vCPUs (AMD EPYC).", "HSE06 single point (16 atoms, 12 k-points): 24 s on 16 vCPUs (AMD EPYC).", "HSE06+SOC single point (16 atoms, 12 k-points): 84 s on 32 vCPUs (AMD EPYC).", "Together these used 74 vCPU-minutes."]}}